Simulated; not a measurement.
{"formula": "Rb3Ag2FeF9", "space_group": "P-3m1", "property": "orbital make-up of the electronic states", "method": {"name": "r²SCAN+U (U = 2.5 eV on Fe), with Löwdin's projections of the states", "program": "our DFT code", "known_error": "In our tests on eleven compounds of Cr to Ni, VASP's U, which acts on other orbitals than our DFT code's, gave the d states 1 to 9 points more of the valence edge, in one made the lowest empty state another band's, and moved the d states' centre up by up to 0.4 eV and the anion's p down by up to 0.6 in the five where those were compared, while another choice of orbitals often changes a share by 10 to 60% of itself."}, "notes": ["Our DFT code projects the states on free atoms' orbitals, made orthogonal by Löwdin's method, and our own script averages over energy, so counts and shares are approximate.", "A shell's centre is the mean energy of the middle 80% of its filled states, over all its element's atoms, and its marks are the means around their 10% and 90% points. Its count includes its share of the bonds, so a formally empty shell has one too.", "What a shell has below the lowest energy that is counted, as in the 2s bands of N, O and F, is left out, so its count can be short.", "Energies are from the Fermi level, and states are counted down to −12 eV, or −17 for Rb 4p. A shell may have gaps between its marks, so its centre is a mean and needn't be a level. Weight in a distant band can pull a mark far out, and the centre too.", "The U lowers the filled states of the shell that it acts on and raises the empty ones, so these figures depend on its size.", "Densities of states are of both spins, and are converged to about 5%, except beside narrow peaks and in dips. Those at the Fermi level are averaged over about 0.1 eV, so beside a steep edge they take in its tail.", "The empty d shell of Rb isn't projected on, though those of Ca, Sr and Ba are. So the other atoms' figures take in part of that weight, and can read up to about a fifth higher than they would beside one of those three.", "The rest of the states lies in shells that aren't named, such as most elements' outer s, or in no orbital, as between the atoms. Most metals' empty p shells aren't projected on, so their neighbours' counts and shares take in part of that weight.", "These states are calculated without spin–orbit coupling, which would split Rb 4p.", "The remaining notes are on the crystal's structure and ground state.", "r²SCAN+U can choose the wrong magnetic order, or give one to a crystal that really has none."], "caution": "The crystal's structure or ground state is in some doubt; see the notes after the results.", "values": {"filled_shells": {"Rb 4p": {"electrons_per_atom": 6.0, "centre_eV": -9.79, "lower_mark_eV": -9.9, "upper_mark_eV": -9.6}, "Ag 4d": {"electrons_per_atom": 9.6, "centre_eV": -2.36, "lower_mark_eV": -4.9, "upper_mark_eV": -1.0}, "Fe 3d": {"electrons_per_atom": 5.5, "centre_eV": -7.22, "lower_mark_eV": -8.4, "upper_mark_eV": -3.4}, "F 2p": {"electrons_per_atom": 5.7, "centre_eV": -4.25, "lower_mark_eV": -6.0, "upper_mark_eV": -2.6}}, "states_at_the_fermi_level_per_eV_per_atom": 0.18, "mean_states_per_eV_per_atom_in_ranges_from_the_fermi_level": {"−1.5 to 0 eV": 0.23, "−0.3 to 0 eV": 0.09, "0 to 0.3 eV": 0.22, "0 to 1.5 eV": 0.044}, "shares_at_the_fermi_level_percent": {"Ag 4d": 61, "F 2p": 37, "Fe 3d": 1, "the rest": 2}, "states_at_the_fermi_level_per_eV_per_atom_of_its_element": {"Ag 4d": 0.82, "Fe 3d": 0.015, "F 2p": 0.11}}, "structure": {"cell": {"a": 6.119, "c": 7.535}, "sites": [["Rb", "1a", 0, 0, 0], ["Rb", "2d", "1/3", "2/3", 0.3129], ["Ag", "2d", "1/3", "2/3", 0.8218], ["Fe", "1b", 0, 0, 0.5], ["F", "3e", 0.5, 0, 0], ["F", "6i", 0.1501, 0.8499, 0.6475]], "relaxed_in": "r²SCAN+U (U = 2.5 eV on Fe)", "starting_structure": "a calculated one from the Alexandria database"}, "ground_state": {"method": "r²SCAN+U", "program": "our DFT code", "energy_above_hull_meV_per_atom": 10, "magnetic_order": "ferrimagnetic"}, "notes_on_the_results": {"notes": ["Within 1.5 eV of the Fermi level the density of states, per eV and atom and averaged over about 0.1 eV, is highest (0.45) at −0.55 eV. It stays above half of that from −0.68 to −0.43 eV. Unaveraged, it is under 0.002, as in a gap or a very light band, from about +0.27 to +1.57 eV.", "The remaining notes are on the crystal's structure and ground state.", "The Fe ions lie on a symmetry axis and, by a rough count from the net moment, may have their d level partly filled. Uniform strains that split it led to no clearly lower state, but no run started from a Jahn–Teller distortion that alternates from ion to ion. So r²SCAN+U could have missed a gap that needs such a distortion, or an order of the orbitals or charges.", "The electrons with a U may settle in several states, and this is the lowest that a search found in this cell.", "The ground state's Fermi level lies about 0.3 eV below a gap of about 1.4 eV, with 1 hole between them for every 15 atoms.", "The crystal comes out as a metal with its U, which suits insulators: a U favours moments, and an order of charges or orbitals that would open a gap can be missed."]}, "run_times": {"this_property": ["Our DFT code, r²SCAN+U single point with density of states (15 atoms, 245 k-points, 1,521-point k-mesh for the density of states, spin-polarised): 71 s on 16 vCPUs (Intel Xeon)."]}}